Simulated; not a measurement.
{"formula": "Li3MnNp3Se8", "space_group": "R-3m", "property": "Mössbauer parameters", "of": {"nucleus": "237Np"}, "method": {"name": "r²SCAN", "program": "dft", "known_error": "In our tests its isomer shifts missed 6 measured ones by 6 mm/s on average, of a range of 92."}, "notes": ["The parameters are for atoms at rest. They are calculated with harder PAW data than usual. Velocities are for the γ ray of 59.54 keV. The coupling is eQVzz, for the ground level's tabulated quadrupole moment Q of +3886 mb (Stone, IAEA, INDC(NDS)-0833, 2021).", "The isomer shift is against NpAl₂, from the density at the nucleus by a straight line that is fitted to the measured shifts of 6 sites. So few sites, of which only one is in a metal, make the known error itself unsure. The one of Np(VI) was missed by 16 mm/s when it was left out of the fit. We haven't compared this nucleus's calculated couplings with measured ones.", "Spin–orbit coupling is left out, which can move the gradients at and beside Np. In our tests it moved some heavy elements' by next to nothing, and Bi's in Bi₂Se₃ by over half.", "The gradients are those of the magnetic state, whose order, uneven filling of the orbitals or slight distortion can give a site a gradient or an asymmetry that the structure's symmetry forbids.", "The remaining notes are on the crystal's structure and ground state.", "A partly filled 5f shell has several states in r²SCAN, and a calculation can end in one that is up to 0.1 eV per atom above the lowest, with another gap and another ranking of the magnetic orders.", "The ground state's moments on neptunium are the spins alone, without the orbital moments that spin–orbit coupling brings. The real moments on neptunium, and their order, may be quite different, or they may vanish.", "Without a U, r²SCAN can turn an insulating sulfide or selenide with moments into a metal, as r²SCAN did GaV₄S₈ in our tests, though most such metals had no gap in HSE06 either.", "r²SCAN can give a metal moments that are too large, or that the real one lacks, and can choose the wrong order."], "structure": {"cell": {"a": 8.157, "c": 19.245}, "sites": [["Li", "9d", 0.5, 0, 0.5], ["Mn", "3a", 0, 0, 0], ["Np", "9e", 0.5, 0, 0], ["Se", "6c", 0, 0, 0.247], ["Se", "18h", 0.1558, 0.8442, 0.0799]], "relaxed_in": "r²SCAN", "starting_structure": "a calculated one from the Alexandria database"}, "values": {"sites": {"Np": {"isomer_shift_mm_per_s": 12, "quadrupole_coupling_mm_per_s": null}}}, "ground_state": {"method": "r²SCAN", "program": "dft", "energy_above_hull_meV_per_atom": 37, "magnetic_order": "ferromagnetic"}, "notes_on_the_results": {"notes": ["At Np the calculation gives a quadrupole coupling eQVzz of +27.82 mm/s, from Vzz = +14.2 along c and η = 0.84, with Vzz in 10²¹ V/m².", "No quadrupole coupling is given as a value, since the f shell may be partly filled, and this calculation can't be relied on for which of its orbitals are filled.", "No hyperfine field is given, since at Np it usually comes mostly from the 5f electrons' orbital moment, which needs spin–orbit coupling.", "The remaining notes are on the crystal's structure and ground state.", "The ground state's Fermi level lies about 0.5 eV below a gap of about 0.6 eV, with 2 holes between them for every 15 atoms. r²SCAN puts the filled 5f levels of neptunium too high and the empty ones too low, which can close a gap, and then makes its magnetic order unreliable."]}, "run_times": {"this_property": ["r²SCAN single point with electric field gradients, 2 runs (15 atoms, spin-polarised, 800 eV cutoff): 4.2 min (7×7×7 k-mesh) and 12 min (8×8×8 k-mesh) on 16 vCPUs (Intel Xeon)."]}}